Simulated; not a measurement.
{"formula": "La5Sn2Sb2", "space_group": "Cmce", "property": "Bader charges", "method": {"name": "r²SCAN+rVV10, with Bader's analysis of the density", "program": "our DFT code", "known_error": "In our tests on over 100 crystals, our DFT code's and VASP's mean charges of an element differed by 0.01 e in the median, and by about 0.3 e at most, in perchlorates, where our DFT code's match a calculation with all the electrons."}, "notes": ["Sites are numbered by element in the order of the structure's list, and are given only where an element's atoms differ by 0.05 e or more.", "A Bader charge is not an oxidation state: in a salt it's usually smaller, and in an alloy it also counts how the atoms share the space.", "Our own script averages the atoms' charges, and gives any maximum of the density on a bond between two like atoms of a non-metal or metalloid to those atoms.", "Electrons between the atoms, as in an electride, count as an atom's unless the density has a maximum there.", "The values leave out spin–orbit coupling."], "caution": "The crystal's structure or ground state is in some doubt; see the notes after the results.", "values": {"mean_charges_e": {"La": 1.35, "Sn": -1.65, "Sb": -1.71}, "charges_of_unlike_sites_e": {"La1": 1.22, "La2": 1.38}, "mean_basin_volumes_Å3": {"La": 26.0, "Sn": 39.0, "Sb": 44.4}}, "structure": {"cell": {"a": 16.19, "b": 8.531, "c": 8.594}, "sites": [["La", "4a", 0, 0, 0], ["La", "16g", 0.1374, 0.1735, 0.3308], ["Sn", "8f", 0, 0.127, 0.6274], ["Sb", "8d", 0.2036, 0, 0]], "relaxed_in": "r²SCAN+rVV10", "starting_structure": "a calculated one from the Alexandria database"}, "ground_state": {"method": "r²SCAN+rVV10", "program": "our DFT code", "energy_above_hull_meV_per_atom": 0, "magnetic_order": "ferromagnetic"}, "notes_on_the_results": {"notes": ["The remaining notes are on the crystal's structure and ground state.", "DFT often gives a metal weak moments that the real one lacks, so this one's may not be real."]}, "run_times": {"this_property": ["Our DFT code, r²SCAN+rVV10 single point with Bader charges (18 atoms, 144 k-points, spin-polarised): 99 s on 16 vCPUs (AMD EPYC)."]}}